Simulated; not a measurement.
{"formula": "Cs3Ag2ScCl8", "space_group": "P-3m1", "property": "effective masses", "method": {"name": "r²SCAN+rVV10 without spin–orbit coupling or phonons, as the bare bands' conductivity masses, averaged over each edge's carriers at 300 K", "program": "The DFT code and BoltzTraP2 26.3.1"}, "notes": ["A carrier's mass is the harmonic mean over directions.", "The distance to the next band is the least at one k-point, among the states within 0.1 eV of the edge.", "Values are capped at 50 mₑ. A heavier mass is only rough, and the interpolation's noise can make it far too light.", "The remaining notes are on the crystal's structure and ground state.", "r²SCAN+rVV10 puts Cu's and Ag's filled d levels too high, so such a compound's gap is typically 1 to 2 eV too narrow, and can close."], "caution": "Some of these results are doubtful; see the notes after them.", "values": {"electron_mass_mₑ": 19, "electron_masses_by_direction_mₑ": {"in the ab plane": 13, "along c": "over 50"}, "electron_density_of_states_mass_mₑ": 24, "effective_density_of_conduction_states_at_300_K_per_cm3": 3e+21, "conduction_bottom_at": "L", "distance_to_the_next_conduction_band_eV": 0.0, "hole_mass_mₑ": 9.6, "hole_masses_by_direction_mₑ": {"in the ab plane": 11, "along c": 7.8}, "hole_density_of_states_mass_mₑ": 16, "effective_density_of_valence_states_at_300_K_per_cm3": 1.5e+21, "valence_top_at": "M", "distance_to_the_next_valence_band_eV": 0.0}, "structure": {"cell": {"a": 7.162, "c": 9.923}, "sites": [["Cs", "1a", 0, 0, 0], ["Cs", "2d", "1/3", "2/3", 0.3695], ["Ag", "2d", "1/3", "2/3", 0.8059], ["Sc", "1b", 0, 0, 0.5], ["Cl", "2d", "1/3", "2/3", 0.0459], ["Cl", "6i", 0.1601, 0.8399, 0.6503]], "relaxed_in": "r²SCAN+rVV10", "starting_structure": "a calculated one from the Alexandria database"}, "ground_state": {"method": "r²SCAN+rVV10", "program": "dft", "energy_above_hull_meV_per_atom": 82, "magnetic_order": "none"}, "notes_on_the_results": {"notes": ["The conduction band comes within 0.02 eV of its bottom at M too.", "Electrons, whose edge lies at L: 12.6 mₑ in the ab plane and 570 along c, with a harmonic mean of 18.6. Their band comes within 0.02 eV of that edge at M, where the gap counts as direct. Their density-of-states mass, with all bands and valleys, is 24.4 mₑ. At the edge's own wavevector, the next band lies 0.13 eV higher. Among the states within 0.1 eV of the edge, that vertical distance falls to zero.", "With spin–orbit coupling the conduction bottom is at A, so the electrons' masses may differ from these.", "A check of the slopes at some points suggests that the interpolation makes the holes about 8% too light."], "on_the_method": {"known_error": "We have no test on bands as narrow as its electrons' and holes', whose masses depend strongly on the functional, and whose real carriers often hop as small polarons."}}, "run_times": {"this_property": ["r²SCAN+rVV10 single point with band energies, 5 runs (14 atoms, 36 k-points): from 8 s (bands at 24 k-points) to 39 s (bands at 320 k-points) on 16 vCPUs (Intel Xeon), summing to 2.1 min.", "r²SCAN+rVV10 single point with band energies (14 atoms, 36 k-points, bands at 2 k-points): 15 s on 4 vCPUs (Intel Xeon).", "BoltzTraP2, band interpolation and Boltzmann transport (14 atoms, 9 bands, 257 irreducible k-points): 4 s on 4 vCPUs (Intel Xeon).", "Together these used 34 vCPU-minutes."]}}